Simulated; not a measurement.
{"film": "amorphous InGaZnO₄ of low density (4.75 g/cm³)", "defect": "an oxygen vacancy", "method": "Plane-wave PAW DFT in VASP 6.6.1, with the potentials In_d, Ga_d_GW, Zn, O and H, at 450 eV, in a periodic amorphous cell of about 72 metal atoms, made self-consistent at the one k-point (¼, ¼, ¼). Each run begins with a rough one in PBEsol, which in a charged cell gives a BRMIX warning, as it starts from neutral atoms. Every run is a single point at a structure that r²SCAN relaxed in our DFT code, in a cell that a learned potential had quenched. A defect's structure is a minimum from a search about one site. It needn't be the lowest there, nor its charge the stable one. The cell has one defect for about 100 O, and a uniform background cancels any charge. Its O are matched to the perfect film's by the least movement, which also names any vacant site, and a distance from the defect is from the nearest of that site and its H. r²SCAN and LAK are meta-GGAs, and HSE06 is a screened hybrid. A quadrupole coupling, as NMR sees it, is C_Q = eQV_zz/h, where V_zz is the largest principal value in size of the electric field gradient at the nucleus, with the atoms at rest and no spin. η is that tensor's asymmetry, from 0 to 1, and near 1 the sign of C_Q means little. Q is 2.85783 for ²H, −25.58 for ¹⁷O, 772 for ¹¹⁵In, 107 for ⁷¹Ga and 122 for ⁶⁷Zn, in mb (Pyykkö, Mol. Phys. 116, 1328, 2018), the last good to 8%. The cores are frozen, so their polarisation is left out. The atoms described are any H, any hydroxyl's O, the nearest metal to any H on metal and, where electrons are trapped, the nearby metal or pair of metals whose spheres gain most s electrons in r²SCAN. Beside an H, those must also match the metals that hold the electrons in our DFT code. If that leaves no O or no metal, the most changed one is added, which is that within 4 Å whose 1s level the defect moves most, up or down. In, Ga and Zn count as bonded to O within 2.65, 2.35 and 2.5 Å, and to H within 2.45, 2.2 and 2.25, and H to O within 1.3.", "film's_making": "The film is modelled by 8 cubic, periodic and stoichiometric cells of 168 atoms, with no surface and no hydrogen of their own. A learned potential cooled each from a melt, at 10 K/ps from 1,900 to 700 K, in a swollen box that it then released, which left it less dense, with wider voids. r²SCAN relaxed the cells to zero pressure, though a cube keeps a shear stress of about 1 GPa, and aged them: it put a vacancy (neutral, and +2) or a proton at each O, or a hydride beside each metal atom, relaxed, undid that and relaxed again, and kept any form that was over 0.04 eV lower with no O–O or metal–metal bond. A wider search can still find lower ones. A sputtered or ALD film isn't made so, and its structure may differ.", "known_errors": "Against PySCF's r²SCAN with all electrons in 11 small molecules, the gradients at In, Ga and Zn were on average 10 to 12% too small with the usual potentials, and 2 to 4% with semicore ones, which free the next s and p shells. With either they were about 4% too small at O, and 3% too large at H. In four cells of amorphous InGaZnO₄, semicore potentials raised In's by 10%, Ga's by 9% and Zn's by 4%. No value here is corrected for that. In five defects' cells with the usual potentials, a cutoff of 600 eV or four k-points moved an element's in r²SCAN by under 1% on average. No larger cell was tried, and no second code has repeated a film.", "lab_check": "Against seven measured couplings of Zn, Ga and O in crystalline oxides and hydroxides, r²SCAN's median miss was 20%, which misses our bar of 15%, LAK's 20% and HSE06's 18%. r²SCAN's were 20 to 26% too small at three Ga, 43% at the one Zn, and up to 17% too large at three O. With semicore potentials, which we tried afterwards, its median miss was 18%. We found none at In or H, or in a film.", "series": "Quadrupole couplings: oxygen vacancies in amorphous InGaZnO₄ of low density (4.75 g/cm³)", "cell": {"name": "cell 3, site 92", "atoms_with_no_defect": "In24 Ga24 Zn24 O96", "side_Å": 13.65, "film's_density_g/cm³": 4.75}, "charge": "+2", "metals_about_the_vacant_site_in_the_perfect_film": "In3", "atoms_within_4_Å_of_the_defect_or_described_below,_by_their_numbers_in_this_cell,_xyz_in_Å": "the vacant site: 0.00 0.00 0.00; O 92: -1.21 -1.00 1.74; In 21: 0.83 -0.50 2.14; In 23: -2.45 -0.44 0.10; O 125: 0.34 1.90 -1.70; O 96: 0.58 1.57 2.07; In 18: 1.10 2.51 0.13; O 124: -2.38 0.29 -1.84; O 93: 2.69 -1.06 1.44; Ga 32: -1.20 1.41 -2.65; O 97: -2.19 -2.57 -0.12; O 129: -2.61 1.28 1.78; O 147: 0.57 -2.78 2.05; Ga 44: -1.19 -3.09 1.36; Zn 71: -2.27 -0.21 3.13; O 128: -0.36 3.74 1.00; O 130: 2.96 2.28 1.10; In 17: -1.20 2.60 2.67", "about_this_form": ["A wider search in r²SCAN has since found a lower form at this site and charge.", "The perfect film here is a lower form of the cell, to which the search for this defect led."], "nuclei": [{"nucleus": "¹⁷O of atom 96", "is": "the most changed O within 4 Å", "neighbours_(and_how_many_O_each_metal_has)": "In at 2.09 Å (5 O), In at 2.14 Å (5 O), In at 2.22 Å (5 O), In at 2.32 Å (5 O)", "from_the_defect_Å": 2.66, "in_the_perfect_film": "In at 2.11 Å (5 O), In at 2.14 Å (6 O), In at 2.17 Å (5 O), In at 2.23 Å (5 O)", "moved_from_there_Å": 0.29, "in_the_perfect_film_in_r²SCAN": {"C_Q_MHz": -2.97, "η": 0.99}, "C_Q_MHz": {"r²SCAN": -3.13, "LAK": -2.98, "HSE06": -3.26}, "η": {"r²SCAN": 0.57, "LAK": 0.55, "HSE06": 0.59}}, {"nucleus": "¹¹⁵In of atom 21", "is": "the most changed metal within 4 Å", "neighbours": "O at 2.06, 2.09, 2.09, 2.14 and 2.29 Å; nearest metal Ga at 2.94 Å", "from_the_defect_Å": 2.35, "in_the_perfect_film": "O at 2.13, 2.14, 2.15, 2.16, 2.24 and 2.25 Å; nearest metal Ga at 2.95 Å", "moved_from_there_Å": 0.31, "in_the_perfect_film_in_r²SCAN": {"C_Q_MHz": -114, "η": 0.09}, "C_Q_MHz": {"r²SCAN": 174, "LAK": 171, "HSE06": 186}, "η": {"r²SCAN": 0.82, "LAK": 0.81, "HSE06": 0.82}}], "other_atoms_within_4_Å": {"columns": "the atom (and its neighbours), its distance from the defect in Å, C_Q in MHz in the perfect film in r²SCAN, the same here in r²SCAN, LAK and HSE06, and η here in r²SCAN", "rows": ["O 92 (In2GaZn) 2.34 -1.93 1.95 1.94 2.01 0.14", "In 23 (5 O) 2.49 336 -226 -222 -240 0.84", "O 125 (InGa2) 2.57 6.08 5.58 5.17 5.79 0.27", "In 18 (5 O) 2.75 200 296 291 313 0.34", "O 124 (In2Ga) 3.03 4.95 5.92 5.37 6.19 0.32", "O 93 (In2Zn) 3.23 6.01 5.85 5.25 6.13 0.52", "Ga 32 (4 O) 3.23 14.8 -12.7 -12.7 -13.2 0.91", "O 97 (In2Ga) 3.37 4.71 4.45 4.10 4.61 0.67", "O 129 (In2Zn2, was InZn2) 3.41 -2.52 -3.22 -3.03 -3.46 0.12", "O 147 (In2Ga2) 3.50 2.88 3.20 3.12 3.25 0.48", "Ga 44 (5 O) 3.58 7.1 -13.3 -13.4 -13.6 0.60", "Zn 71 (4 O, was 3 O) 3.87 52.1 -28.8 -29.0 -30.4 0.58", "O 128 (In2Ga) 3.89 3.50 4.58 4.08 4.91 0.09", "O 130 (In3Zn) 3.90 2.28 2.65 2.45 2.85 0.68", "In 17 (5 O) 3.91 148 183 -181 194 0.98"]}, "run_times": ["r²SCAN ground state, with core levels and field gradients, in VASP, 2 runs (167 to 168 atoms): 609 to 666 s each on 16 vCPUs (AMD EPYC, Intel Xeon).", "LAK ground state, with core levels and field gradients, in VASP (167 atoms): 937 s on 16 vCPUs (AMD EPYC).", "HSE06 ground state, with core levels and field gradients, in VASP (167 atoms): 2,929 s on 16 vCPUs (AMD EPYC)."]}